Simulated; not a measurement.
{"formula": "RbCr(C2O4)2·2H2O", "space_group": "C2/m", "property": "relaxed structure and formation energy", "method": {"name": "r²SCAN+U (U = 1 eV on Cr)", "program": "dft", "known_error": "On oxides and halides with a U in our tests, it missed measured formation enthalpies by 0.03 eV per atom and volumes by 1% on average. Its competing phases and elements may have used one too. Put on one zero, their energies agreed within 0.13 meV per atom in nine of ten, but about one magnetic run in fifty ended in another state."}, "notes": ["The hull is built from a list of measured and predicted phases of these elements, in the same method. Most of those were relaxed by a learned potential and then loosely by DFT, which in a few left the potential's cell as it was.", "The energies of the metals with a U, and of O₂, F₂ and Cl₂, each have a shift that is fitted to measured formation enthalpies.", "The formation energy leaves out zero-point energy, which matters with so much hydrogen.", "A label such as O1 counts that element's sites, in the structure's order.", "The formation energy is relative to bcc Rb, Cr's fitted energy, H₂ molecules, graphite and O₂'s fitted energy.", "In our tests on oxides, the gap in r²SCAN with a U missed measured ones by 0.5 eV on average, and was about as often too wide as too narrow.", "r²SCAN+U can choose the wrong magnetic order, or give one to a crystal that really has none."], "caution": "Some of these results are doubtful; see the notes after them.", "structure": {"cell": {"a": 6.648, "b": 7.22, "c": 10.214, "beta": 91.55}, "sites": [["Rb", "2a", 0, 0, 0], ["Cr", "2d", 0, 0.5, 0.5], ["H", "8j", 0.1521, 0.1122, 0.4028], ["C", "8j", 0.129, 0.3922, 0.2541], ["O", "4i", 0.2107, 0, 0.4444], ["O", "8j", 0.064, 0.3204, 0.3622], ["O", "8j", 0.1883, 0.3047, 0.1612]], "relaxed_in": "r²SCAN+U (U = 1 eV on Cr)", "before_relaxation": {"source": "a measured one from the Crystallography Open Database", "space_group": "C2/m", "cell": {"a": 6.639, "b": 7.313, "c": 10.078, "beta": 92.46}, "sites": [["Rb", "2a", 0, 0, 0], ["Cr", "2d", 0, 0.5, 0.5], ["H", "8j", 0.165, 0.085, 0.398], ["C", "8j", 0.1269, 0.3934, 0.2531], ["O", "4i", 0.2128, 0, 0.4377], ["O", "8j", 0.0646, 0.3223, 0.3628], ["O", "8j", 0.1832, 0.3077, 0.159]]}}, "values": {"formation_energy_eV_per_atom": -1.458, "energy_above_hull_meV_per_atom": 46, "band_gap_eV": 3.59, "gap_is_direct": false, "least_direct_gap_eV": 3.69, "density_g_per_cm3": 2.37, "volume_Å3_per_atom": 12.25, "magnetic_order": "ferromagnetic", "kind_of_order_is_decided_in_this_method": false, "net_moment_μB_per_formula_unit": 3.0, "dimensions_of_bonding": 3, "is_polar": false, "nearest_neighbours_Å": {"H–O": 0.99, "C–O": 1.22, "Cr–O": 1.97, "Rb–O": 3.0}, "neighbours": {"Rb": "8 O (4 at 3.00 and 4 at 3.03 Å)", "Cr": "6 O (4 at 1.97 and 2 at 1.99 Å) [CrO₆ octahedron, angles 82 to 98°]", "H": "1 O at 0.99 Å, facing 1 O at 1.66 Å (O–H···O 168°)", "C": "2 O at 1.22 and 1.30 Å (125° apart) and 1 C at 1.56 Å", "O1": "2 H at 0.99 Å (110° apart) and 1 Cr at 1.99 Å", "O2": "1 C at 1.30 Å and 1 Cr at 1.97 Å (C–O–Cr 115°)", "O3": "1 C at 1.22 Å and 2 Rb at 3.00 and 3.03 Å"}, "lowest_mixture_of_other_formulas": [{"formula": "RbCr(CO3)2", "space_group": "R-3", "share_of_atoms": 0.5, "formation_energy_eV_per_atom": -1.913, "structure_is_from": "Alexandria"}, {"formula": "H2O", "space_group": "Cmc2_1", "share_of_atoms": 0.3, "formation_energy_eV_per_atom": -1.094, "structure_is_from": "the Materials Project"}, {"formula": "CO2", "space_group": "Pa-3", "share_of_atoms": 0.15, "formation_energy_eV_per_atom": -1.463, "structure_is_from": "the Materials Project"}, {"formula": "C", "share_of_atoms": 0.05}], "energy_above_that_mixture_meV_per_atom": 46}, "measured": ["Measured at an unlisted temperature: a = 6.639 Å, b = 7.313 Å, c = 10.078 Å and β = 92.46° (Kolitsch, Acta Crystallographica C, 2004; COD 2013842). The relaxed volume is 0.2% larger. In the measured cell, the relaxed fractional coordinates put every atom but H within 0.07 Å of its measured place, and every H within 0.23 Å. A measured place of H is often rough, above all where it was found with X-rays, which hardly see H and put it too near the atom that it is bonded to.", "Measured: volume 12.22 Å³/atom (293 K, diffraction)."], "notes_on_the_results": {"notes": ["DFT reaches this structure both by itself and after a learned potential has taken the relaxation's first steps. No distortion of lower symmetry was looked for, except any that an order of spins or orbitals brings, so the crystal may be unstable against one.", "Another state ties with parallel spins, which are shown by convention.", "The lowest orders that were compared lie within 1 meV per magnetic atom of each other, so in this method the crystal would order only below about 10 K, if at all, unless other pairs of spins couple more strongly.", "Another structure of this formula, a measured one (COD 2018037) in space group P2_1/c, lies 3 meV per atom below the crystal, which counts as a tie, and its volume is about 6% smaller.", "The magnetic order is undecided, since the lowest states are too close to rank with confidence.", "The gap depends on the order: in r²SCAN+U and on the same k-points, another state, with opposed spins and no net moment, has a gap that is 0.08 eV wider.", "Occupations of the d shells' natural orbitals, out of 1 for each spin, with U = 1 eV on Cr: Cr, majority 0.98 × 2, 0.97, 0.31, 0.28 and minority 0.24, 0.22, 0.09, 0.06 × 2.", "The band gap runs from the top of the valence bands at the zone-boundary point k = (0.5, 0.5, 0) in the majority spin to the bottom of the conduction bands at Γ in the other. The least direct gap within one spin lies at the zone-boundary point k = (0, 1, 0.5). Here k is in the reciprocal axes of the conventional cell."]}, "run_times": {"relaxation_and_ground_state": ["r²SCAN+U single point, 8 runs (20 atoms): from 10 s (48 k-points, light settings) to 23 s (50 k-points, spin-polarised, light settings) on 4 vCPUs (AMD EPYC), summing to 2.1 min.", "r²SCAN+U single point, 9 runs (spin-polarised): from 8 s (40 atoms, 25 k-points, light settings) to 23 s (40 atoms, 96 k-points) on 16 vCPUs (AMD EPYC), summing to 2.0 min.", "r²SCAN+U relaxation, 2 runs (20 atoms, spin-polarised): 13 s (48 k-points, 7 steps) and 14 s (24 k-points, 8 steps) on 16 vCPUs (AMD EPYC).", "r²SCAN+U single point with band energies, 2 runs (20 atoms, 192 k-points, spin-polarised): 16 s (bands at 32 k-points) and 20 s (bands at 79 k-points) on 16 vCPUs (AMD EPYC).", "Together these used 57 vCPU-minutes."]}}